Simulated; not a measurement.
{"material": "amorphous SiO₂/largely crystalline HfO₂ with an oxide layer of 75% Sn and 25% Lu", "family": "dipole layers between amorphous silica and largely crystalline hafnia", "design": {"dopant": "Lu", "codopant": "Sn", "share": 75}, "added_cations_1e14_per_cm2": {"Lu": 1.81, "Sn": 5.44}, "method": "Learned potentials made this structure. NEP89 quenched the two films, and PET-MAD relaxed them, and then, with every mass set to 25 u, melted the middle of the stack at 5000 K, held it at 3200 K for 4.5 ps, cooled it to 1400 K in 9 ps and then to 100 K, and relaxed it. r²SCAN at 500 eV (PAW, Γ point, dipole correction) then relaxed it for up to 12 steps, towards 0.12 eV/Å. Atoms tagged 0 stayed where the potentials put them, and those tagged 2 moved as one body. The undoped stacks' and crystalline oxides' values were calculated beforehand in the DFT code, with the same PAW files. A threshold shift is the vacuum step of a blank, which is the same stack with a layer of HfO₂, less this stack's.", "check_against_measurements": "This method missed its check: for six elements, differences between mean shifts were 0.32 V off, where 0.25 was allowed and predicting no change gives 0.44. That supports a large change's direction, and not its size. The other quantities are unchecked. No measured shift was compared for Lu. No measured shift was compared for Sn.", "limits": "There is no silicon channel, gate metal or fixed charge, and the layer was put at the interface by hand. The potentials have no explicit long-range electrostatics. PET-MAD's energies favour large dipoles more than r²SCAN's do, so it probably exaggerates differences between layers. The slab's free faces can set its gap. The melt's height is fixed by an assumed volume for each oxide, which the added thickness mostly repeats.", "note": "This is one small glass. Its step scatters from glass to glass by 0.6 to 1.2 V, depending on the layer, so only the mean of many is a prediction. A state's shares are as the DFT code divides it among the atoms, and another division would give other shares.", "zero_of_the_shifts": "The blank only adds HfO₂ to HfO₂, which should shift nothing, yet its vacuum step lies 0.26 ± 0.05 V from that of the stack with no layer, for an unknown cause. So the zero of these shifts is unsure by about that much, and those from the blank were mostly more negative than the measured ones. This layer's mean shift is negative from the blank and positive from the stack with no layer, so the calculation doesn't show which way it moves a threshold.", "threshold_shift_of_all_cells_V": {"mean": -0.09, "standard_error": 0.071, "cells": 122, "mean_from_the_stack_with_no_layer": 0.162}, "r2SCAN": {"vacuum_step_hafnia_less_silica_eV": -0.866, "slab_gap_eV": 1.165, "highest_filled_state_shares": {"Si": 0.0, "O": 0.95, "Hf": 0.02, "Sn": 0.01, "Lu": 0.02}, "lowest_empty_state_shares": {"Si": 0.04, "O": 0.53, "Hf": 0.01, "Sn": 0.42, "Lu": 0.0}, "threshold_shift_V": -1.066, "largest_force_left_eV_per_angstrom": 0.706, "dopants": {"Lu": {"effective_coordination_number": 5.75, "oxygen_bond_angstrom": 2.277, "share_of_its_oxygens_on_Si": 0.4, "share_of_its_oxygens_on_Hf": 0.6}, "Sn": {"effective_coordination_number": 5.02, "oxygen_bond_angstrom": 2.031, "share_of_its_oxygens_on_Si": 0.43, "share_of_its_oxygens_on_Hf": 0.61}}, "Si_O_Si_bridges": 41, "oxygens_on_one_Si": 14, "O_O_bonds": 0}, "structure_from_the_learned_potentials": {"cell_angstrom": [10.5, 10.5, 29.0], "elements": "Si O O O O Si Si O O O Si O Si O O Si Si O Si Si O O O O O O O Si O O Si O O O O O O O Si O Si Si O O Si O Si O O O O Si O O O O Si O O O Si O O Si O O Si O O Si Si Si O Hf Hf O O O O O O O O Hf O Hf O O O O O Hf O Hf O Hf O O O O O Hf Hf O O Hf Hf O O O O O Hf Hf O O O O Hf Hf O O O O Hf Hf O O O O Hf Hf O O Hf Hf O Hf Hf O O O Hf O Sn O O O Sn O O O O O Lu Sn Sn O Lu O Sn O O O O Sn O", "tags": "00000101101101110010101010110010110000110110010101101101111000011010010022122212111111222121212112212111221211122211112212211211122222211221221111111111111111111111111", "positions_angstrom": [[2.89, 8.423, 5.715], [7.888, 6.806, 6.063], [8.286, 2.009, 7.041], [9.665, 8.575, 5.567], [4.387, 8.602, 5.14], [7.235, 0.87, 10.668], [6.776, 9.222, 8.596], [4.382, 3.8, 9.58], [0.556, 2.506, 10.71], [8.072, 8.752, 7.733], [0.026, 4.719, 16.633], [0.38, 6.059, 10.345], [1.938, 3.24, 6.782], [7.368, 0.103, 9.247], [8.337, 5.518, 13.157], [9.389, 5.603, 9.836], [1.843, 8.073, 8.256], [3.144, 2.26, 6.302], [9.57, 4.647, 13.788], [1.388, 6.0, 6.257], [6.043, 1.952, 10.447], [4.971, 0.527, 5.55], [8.728, 0.165, 14.353], [1.742, 9.541, 5.358], [8.335, 6.52, 10.628], [8.966, 5.626, 8.251], [5.155, 1.673, 13.335], [9.576, 2.895, 11.297], [0.643, 9.047, 7.715], [0.4, 2.81, 6.478], [1.191, 2.138, 9.229], [2.182, 4.626, 6.019], [9.399, 7.894, 12.608], [8.561, 1.643, 11.155], [7.006, 9.18, 5.305], [5.868, 2.868, 5.994], [1.496, 6.551, 7.788], [10.315, 5.756, 5.959], [1.791, 6.738, 10.888], [6.137, 8.443, 9.884], [8.16, 8.385, 6.138], [6.09, 8.753, 11.504], [5.188, 4.64, 11.955], [10.125, 0.452, 6.087], [8.85, 5.644, 6.628], [3.021, 3.119, 11.682], [0.329, 9.528, 6.177], [2.065, 7.998, 9.84], [4.987, 1.571, 8.054], [9.105, 4.077, 10.311], [2.993, 5.659, 10.782], [9.874, 1.693, 7.059], [2.352, 1.111, 9.58], [4.705, 8.991, 12.301], [2.157, 7.042, 5.28], [6.786, 7.559, 12.342], [8.247, 6.857, 12.226], [9.951, 8.95, 17.933], [10.356, 6.009, 17.662], [5.635, 9.435, 7.47], [4.702, 1.822, 6.461], [6.578, 3.609, 8.356], [3.113, 8.473, 7.332], [1.971, 9.587, 15.224], [8.36, 0.5, 19.552], [1.97, 3.516, 8.367], [3.873, 4.31, 11.047], [10.328, 1.296, 8.544], [8.047, 4.34, 6.164], [5.466, 2.719, 9.137], [7.188, 3.207, 6.886], [5.518, 9.542, 5.856], [3.493, 2.106, 22.033], [10.492, 0.636, 23.426], [5.89, 4.956, 16.597], [6.988, 2.106, 22.037], [5.237, 4.593, 23.803], [5.243, 7.034, 23.854], [6.044, 0.3, 15.602], [5.244, 9.843, 23.799], [5.096, 8.475, 15.061], [2.293, 7.939, 15.277], [8.663, 5.842, 19.477], [3.596, 9.535, 19.431], [5.696, 10.337, 18.416], [0.049, 4.879, 19.619], [10.489, 4.634, 21.846], [10.487, 7.357, 22.04], [10.497, 9.885, 21.842], [3.962, 5.856, 16.378], [1.745, 9.84, 23.797], [9.657, 9.738, 15.852], [3.49, 4.634, 21.847], [3.456, 4.35, 19.596], [10.49, 2.108, 22.04], [8.643, 7.296, 17.541], [3.096, 0.757, 18.726], [3.49, 7.355, 22.043], [8.738, 4.593, 23.801], [1.694, 8.934, 20.035], [6.994, 7.353, 22.034], [5.88, 9.072, 16.845], [10.312, 9.824, 19.655], [3.806, 8.433, 17.793], [1.744, 1.782, 23.849], [3.493, 0.636, 23.424], [6.961, 4.626, 19.622], [8.736, 7.038, 23.86], [5.018, 3.255, 15.829], [9.55, 4.292, 15.417], [8.918, 3.38, 20.149], [3.496, 9.88, 21.842], [6.991, 5.887, 23.43], [8.739, 3.223, 22.328], [5.243, 3.489, 20.288], [3.044, 3.401, 17.896], [10.471, 3.57, 17.854], [1.848, 2.304, 15.814], [6.989, 0.638, 23.428], [8.74, 8.473, 22.325], [8.793, 8.597, 20.281], [1.738, 4.59, 23.802], [8.744, 9.846, 23.793], [5.337, 5.331, 18.614], [1.768, 1.7, 17.694], [1.74, 8.471, 22.325], [5.838, 5.53, 14.622], [7.839, 8.91, 16.356], [7.594, 5.903, 16.708], [5.238, 1.786, 23.856], [5.239, 3.225, 22.328], [5.243, 8.471, 22.326], [1.734, 7.032, 23.855], [6.991, 9.883, 21.845], [10.486, 5.886, 23.431], [6.97, 9.506, 19.731], [1.669, 3.481, 20.222], [1.741, 3.224, 22.326], [3.487, 5.885, 23.433], [7.294, 3.232, 14.363], [8.738, 1.786, 23.855], [6.991, 4.631, 21.846], [4.939, 10.294, 13.918], [7.284, 3.424, 18.054], [8.83, 2.13, 18.507], [1.877, 7.372, 12.384], [9.731, 3.308, 12.851], [6.847, 10.21, 11.75], [0.423, 7.515, 13.809], [1.292, 10.27, 16.55], [0.4, 5.536, 13.645], [2.009, 5.819, 19.224], [0.665, 9.536, 14.228], [6.9, 7.985, 18.4], [4.139, 6.706, 14.243], [3.053, 3.853, 15.806], [5.388, 3.676, 13.712], [3.163, 10.46, 14.647], [2.328, 6.912, 17.319], [9.929, 7.701, 15.605], [2.585, 1.178, 11.671], [1.514, 5.116, 16.162], [8.831, 1.233, 16.714], [5.199, 8.674, 20.335], [0.186, 1.165, 18.842], [7.577, 1.501, 15.148], [3.469, 4.539, 13.997]]}, "structure_after_r2SCAN": {"cell_angstrom": [10.5, 10.5, 29.0], "elements": "Si O O O O Si Si O O O Si O Si O O Si Si O Si Si O O O O O O O Si O O Si O O O O O O O Si O Si Si O O Si O Si O O O O Si O O O O Si O O O Si O O Si O O Si O O Si Si Si O Hf Hf O O O O O O O O Hf O Hf O O O O O Hf O Hf O Hf O O O O O Hf Hf O O Hf Hf O O O O O Hf Hf O O O O Hf Hf O O O O Hf Hf O O O O Hf Hf O O Hf Hf O Hf Hf O O O Hf O Sn O O O Sn O O O O O Lu Sn Sn O Lu O Sn O O O O Sn O", "tags": "00000101101101110010101010110010110000110110010101101101111000011010010022122212111111222121212112212111221211122211112212211211122222211221221111111111111111111111111", "positions_angstrom": [[2.89, 8.423, 5.715], [7.888, 6.806, 6.063], [8.286, 2.009, 7.041], [9.665, 8.575, 5.567], [4.387, 8.602, 5.14], [7.048, 0.918, 10.684], [6.776, 9.222, 8.596], [4.264, 3.83, 9.388], [0.414, 2.37, 10.829], [8.072, 8.752, 7.733], [-0.34, 5.142, 16.355], [0.258, 6.127, 10.328], [1.938, 3.24, 6.782], [7.309, 0.074, 9.341], [8.069, 5.612, 12.976], [9.297, 5.596, 9.819], [1.843, 8.073, 8.256], [3.144, 2.26, 6.302], [9.325, 4.801, 13.587], [1.388, 6.0, 6.257], [5.932, 2.051, 10.432], [4.971, 0.527, 5.55], [8.351, 0.438, 13.979], [1.742, 9.541, 5.358], [8.104, 6.448, 10.479], [8.966, 5.626, 8.251], [4.31, 1.96, 12.77], [9.41, 2.866, 11.316], [0.643, 9.047, 7.715], [0.4, 2.81, 6.478], [1.145, 2.138, 9.317], [2.182, 4.626, 6.019], [9.226, 7.968, 12.238], [8.397, 1.617, 11.194], [7.006, 9.18, 5.305], [5.868, 2.868, 5.994], [1.496, 6.551, 7.788], [10.315, 5.756, 5.959], [1.664, 6.852, 10.766], [6.041, 8.428, 9.813], [8.16, 8.385, 6.138], [5.83, 8.74, 11.382], [5.025, 4.84, 11.618], [10.125, 0.452, 6.087], [8.85, 5.644, 6.628], [2.538, 3.695, 11.361], [0.329, 9.528, 6.177], [1.889, 8.181, 9.839], [4.987, 1.571, 8.054], [9.097, 4.041, 10.271], [2.97, 5.975, 10.386], [9.874, 1.693, 7.059], [2.362, 1.223, 9.942], [4.388, 8.825, 12.102], [2.157, 7.042, 5.28], [6.634, 7.686, 12.261], [8.039, 6.924, 12.027], [9.673, 9.318, 17.506], [9.948, 6.395, 17.391], [5.635, 9.435, 7.47], [4.702, 1.822, 6.461], [6.578, 3.609, 8.356], [3.113, 8.473, 7.332], [1.543, 9.99, 14.53], [8.029, 0.965, 19.171], [1.97, 3.516, 8.367], [3.718, 4.591, 10.712], [10.328, 1.296, 8.544], [8.047, 4.34, 6.164], [5.413, 2.77, 9.083], [7.188, 3.207, 6.886], [5.518, 9.542, 5.856], [3.079, 2.517, 21.615], [10.078, 1.047, 23.008], [5.561, 5.418, 16.305], [6.574, 2.517, 21.62], [4.823, 5.004, 23.385], [4.829, 7.446, 23.436], [5.63, 0.691, 15.06], [4.83, 10.254, 23.382], [4.531, 8.948, 14.776], [1.959, 8.386, 14.808], [8.197, 6.294, 19.131], [3.122, 9.977, 19.107], [5.437, 10.872, 17.92], [-0.26, 5.277, 19.286], [10.075, 5.045, 21.428], [10.073, 7.768, 21.623], [10.084, 10.296, 21.424], [3.578, 6.284, 16.034], [1.331, 10.251, 23.379], [9.278, 9.947, 15.439], [3.076, 5.046, 21.43], [3.095, 4.752, 19.206], [10.076, 2.52, 21.622], [8.23, 7.7, 17.476], [2.682, 1.156, 18.269], [3.076, 7.766, 21.626], [8.324, 5.004, 23.384], [1.269, 9.324, 19.624], [6.581, 7.764, 21.617], [5.48, 9.478, 16.54], [9.913, 10.264, 19.242], [3.43, 8.885, 17.456], [1.33, 2.193, 23.432], [3.079, 1.047, 23.007], [6.587, 5.01, 19.27], [8.322, 7.449, 23.443], [4.737, 3.675, 15.478], [9.156, 4.599, 15.209], [8.514, 3.812, 19.73], [3.082, 10.291, 21.425], [6.577, 6.298, 23.012], [8.325, 3.634, 21.91], [4.844, 3.861, 19.863], [2.652, 3.789, 17.502], [10.177, 3.95, 17.516], [1.642, 2.725, 15.279], [6.575, 1.049, 23.011], [8.326, 8.884, 21.908], [8.372, 9.015, 19.785], [1.324, 5.001, 23.384], [8.33, 10.257, 23.376], [4.952, 5.752, 18.27], [1.406, 2.077, 17.17], [1.326, 8.882, 21.908], [5.512, 5.947, 14.304], [7.462, 9.275, 16.042], [7.206, 6.428, 16.428], [4.824, 2.198, 23.438], [4.826, 3.637, 21.91], [4.829, 8.882, 21.909], [1.32, 7.443, 23.438], [6.577, 10.294, 21.427], [10.072, 6.297, 23.014], [6.569, 10.026, 19.345], [1.26, 3.917, 19.809], [1.327, 3.635, 21.908], [3.074, 6.296, 23.015], [6.861, 3.218, 13.568], [8.324, 2.197, 23.437], [6.578, 5.042, 21.429], [4.7, 10.469, 13.448], [6.926, 3.88, 17.612], [8.482, 2.58, 18.092], [1.794, 7.378, 12.299], [9.523, 3.358, 12.844], [6.324, 10.338, 11.753], [0.162, 7.661, 13.538], [1.036, 10.723, 15.886], [0.137, 5.675, 13.358], [1.662, 6.241, 18.824], [0.182, 9.769, 13.678], [6.406, 8.438, 18.085], [3.752, 7.123, 13.791], [2.732, 4.346, 15.483], [5.078, 4.112, 13.46], [2.601, 10.75, 13.477], [1.939, 7.398, 16.955], [9.648, 7.958, 15.246], [2.527, 1.84, 11.878], [1.12, 5.568, 15.819], [8.503, 1.64, 16.329], [4.785, 9.207, 19.916], [-0.165, 1.532, 18.335], [7.274, 1.803, 14.813], [3.164, 4.934, 13.63]]}, "run_times": ["melt and quench of 2 cells with the learned potential PET-MAD, 64 runs (167 atoms): 2,305 to 6,877 s each on 4 vCPUs (AMD EPYC, Intel Xeon).", "r²SCAN relaxation, 128 runs (167 atoms): 154 to 1,148 s each on 16 vCPUs (AMD EPYC, Intel Xeon).", "HSE06 single point, 4 runs (167 atoms): 559 to 958 s each on 16 vCPUs (AMD EPYC, Intel Xeon)."]}